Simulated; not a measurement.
{"material": "amorphous Sn₅₉Al₂₅Ga₁₆ oxide", "nominal_atomic_percent": {"Al": 8.94, "Ga": 5.72, "O": 64.22, "Sn": 21.11}, "how_its_cells_were_made": "The learned potential PET-MAD-S 1.6 cooled 6 melts of about 100 atoms (starting temperature 3200 to 4000 K) at 71 to 87 K/ps, with its pressure corrected to DFT's, to 45% of their starting temperature, and then to 300 K in a few ps. VASP, in r²SCAN+rVV10 without spin, then relaxed each glass's atoms and volume at 0 K. Springs kept the hot anions from pairing. So fast a quench leaves more disorder than a real glass has, and the composition may really crystallise or unmix.", "cell": "Number 6 of 6. One cell's values scatter about the glass's.", "atoms_in_the_cell": {"Al": 10, "Ga": 6, "O": 66, "Sn": 21}, "structure": {"method": "A learned potential's quench, last relaxed in r²SCAN+rVV10 by our DFT code.", "cubic_cell_side_angstrom": 10.634, "positions_angstrom": {"Al": [[3.26, 1.1, 4.57], [3.4, 5.69, 1.91], [5.17, 3.46, 1.98], [4.31, 9.18, 2.91], [7.08, 2.97, 6.11], [1.45, 9.79, 5.01], [6.6, 7.65, 6.55], [2.41, 6.96, 4.06], [1.11, 2.28, 6.56], [2.81, 2.29, 1.88]], "Ga": [[2.46, 7.39, 7.17], [6.65, 9.55, 9.16], [8.98, 1.25, 0.71], [8.26, 3.17, 2.67], [6.21, 10.54, 5.22], [1.29, 0.23, 9.9]], "O": [[7.14, 7.09, 4.87], [4.71, 9.68, 9.04], [9.91, 7.89, 9.1], [10.13, 5.53, 10.31], [0.21, 10.63, 3.79], [5.3, 7.29, 10.52], [2.73, 6.62, 0.43], [2.77, 3.34, 7.1], [4.73, 5.07, 4.31], [2.41, 0.96, 8.39], [7.98, 1.63, 9.83], [1.43, 10.41, 1.03], [3.7, 7.47, 2.93], [9.34, 8.03, 2.93], [1.8, 4.1, 9.86], [5.69, 10.26, 3.47], [1.9, 0.88, 5.73], [6.84, 7.68, 8.55], [7.97, 10.33, 8.12], [0.41, 7.65, 1.07], [0.08, 3.18, 7.84], [3.62, 7.14, 8.57], [2.59, 9.1, 6.51], [8.38, 8.0, 6.72], [5.74, 9.22, 6.45], [2.15, 5.44, 3.23], [8.95, 3.18, 0.97], [8.77, 5.38, 7.62], [7.35, 1.39, 5.36], [6.58, 10.26, 0.31], [6.29, 8.22, 2.38], [6.97, 5.14, 9.74], [8.21, 7.23, 0.42], [0.86, 3.77, 5.51], [10.59, 9.08, 5.95], [1.26, 8.29, 3.89], [4.09, 9.67, 1.16], [8.08, 1.19, 2.54], [5.97, 2.71, 0.56], [2.65, 2.53, 3.76], [4.69, 4.23, 9.05], [7.97, 4.21, 5.29], [7.9, 5.59, 2.52], [1.87, 8.83, 9.48], [1.07, 2.61, 1.86], [10.59, 0.03, 8.57], [5.03, 1.63, 9.0], [9.99, 1.33, 6.34], [8.17, 9.76, 4.4], [3.46, 3.91, 1.57], [9.19, 10.04, 1.22], [6.53, 3.47, 3.15], [5.22, 5.34, 1.8], [1.07, 6.34, 7.88], [10.56, 1.73, 10.23], [5.51, 6.16, 6.87], [7.73, 2.85, 7.73], [5.46, 3.36, 6.47], [4.48, 1.67, 2.26], [10.28, 6.18, 5.11], [9.71, 2.79, 3.78], [4.57, 0.84, 5.8], [2.81, 6.33, 5.72], [10.6, 4.84, 2.11], [3.06, 10.12, 3.89], [3.02, 1.64, 0.14]], "Sn": [[4.93, 0.85, 0.42], [5.32, 6.12, 8.87], [3.16, 2.85, 9.07], [9.32, 1.67, 8.3], [8.5, 6.44, 9.2], [9.62, 9.24, 7.67], [3.62, 8.37, 10.36], [10.45, 5.02, 6.73], [6.51, 3.06, 9.32], [9.21, 0.96, 4.51], [6.7, 5.25, 4.24], [7.43, 9.83, 2.36], [9.2, 7.85, 4.91], [6.54, 6.63, 1.31], [3.83, 10.47, 7.37], [1.01, 6.93, 9.88], [0.23, 3.63, 0.34], [4.07, 4.65, 6.11], [9.6, 6.44, 1.73], [0.3, 9.35, 2.2], [0.95, 3.77, 3.53]]}}, "density": {"method": "The volume that VASP's r²SCAN+rVV10 gave after the learned potential's quench.", "known_error": "It was 4% from the measured density (root mean square) in 45 oxide glasses and dense films.", "g_per_cm3": 5.85}, "thermal_conductivity": {"method": "Calculated by the harmonic theory of Allen and Feldman, in r²SCAN+rVV10 without spin, by our plane-wave PAW DFT code. That relaxed the cell's atoms again at its volume, to 0.003 eV/Å, and found its force constants by perturbation theory, at 500 eV and Γ. They were interpolated to 4×4×4 wavevectors, with the long-ranged forces of the Born charges. A mode's diffusivity sums its couplings to the others by the heat flux, and we gave that sum's delta function a Gaussian's standard deviation of 1.2 meV, which is four spacings of the lower half of the modes. The modes have Bose–Einstein statistics, and the structure is frozen at every temperature. Anharmonicity, the long free paths of sound waves, any electrons' heat and a film's interfaces are left out.", "known_error": "It usually reads low, and it failed its check on films. For about 55 bulk oxide glasses at room temperature, it gave a median 0.8 of the measured value, and 0.65 to 1.1 for eight in ten. About a quarter of those were measured as diffusivities, which we multiplied by our own heat capacities. For 19 oxide and nitride films the median was 0.8 too, but that range was 0.5 to 1.6, and it predicted the changes between one laboratory's films no better than assuming none. In–Zn and In–Ga–Zn oxides read 0.45 to 0.75, and no oxide of Hf or Zr could be checked. Other temperatures are nearly unchecked, and the cold values can be much lower still, as Si₃N₄'s was at 100 K.", "at_300_k_w_per_m_k": 0.918, "along_x_y_and_z_at_300_k_w_per_m_k": [0.94, 0.911, 0.902], "by_temperature_w_per_m_k": {"100 K": 0.451, "150 K": 0.631, "200 K": 0.761, "250 K": 0.852, "300 K": 0.918, "400 K": 0.999, "500 K": 1.04, "600 K": 1.07}}, "dielectric_response": {"method": "Perturbation theory in r²SCAN+rVV10 by our DFT code, on a shifted 2×2×2 mesh, with the ions' part from the harmonic modes at Γ. One soft mode can dominate that part in a cell.", "known_error": "These weren't themselves checked against measurements. In 356 oxide cells both constants were a median 2% above those of a method in VASP, whose static constant erred by about 25% against measured oxides. That one was 1.6 to 1.8 times too high for five of nine films with much La or Zr, and only 0.4 to 0.6 of the four highest measured constants, those of Nb₂O₅, SrTa₂O₆, LaLuO₃ and a bismuth borate.", "electronic_dielectric_constant": 3.98, "static_dielectric_constant": 14.6, "mean_born_charges_e": {"Al": 3.01, "Ga": 3.08, "O": -2.03, "Sn": 4.07}}, "run_times": ["r²SCAN+rVV10 relaxation, perturbation theory with a field and Allen–Feldman sums in our DFT code (103 atoms): 583 s on 16 vCPUs (AMD EPYC)."]}